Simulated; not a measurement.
{"title": "Diffusion of K through TaB₂, by Ta vacancies", "series": ["Guests in TaB₂, on the Ta site", "K in conducting borides, oxides and phosphides, on a metal's site"], "method": "Plane-wave PAW DFT in our DFT code, in a neutral periodic cell of the ideal crystal, of fixed size, at 0 K, with no zero-point energy or spin–orbit coupling. The learned potentials PET-MAD-S 1.6 and PET-OMat-S 1.0 proposed starting structures, and give none of the values. r²SCAN relaxed them with quicker settings: a 2×2×2 k-mesh, a smearing of 0.2 eV, coarser grids, larger cores for a host's late metals, and plane waves that fade out around 390 eV. r²SCAN's energies are single points at those structures, on a 6×6×5 mesh (interpolated from a coarser one) with that cutoff at 390 eV and a search for lower electronic and magnetic states, and are extrapolated from a smearing of 0.1 eV to none. PBEsol, RPBE and optB86b-vdW gave single points on the coarse mesh, with spin only where r²SCAN has moments and with those structures stretched to each one's own lattice, and take r²SCAN's correction for the mesh. Tantalum has 13 valence electrons.", "search": "As the barrier was high, each potential led a search of its own. In the one that is kept, the potential found 15 forms and tried 73 paths between them. Over both, r²SCAN made 44 relaxations, screened the saddles that could matter by single points, and made 20 climbing-image elastic bands, from bent starts. No saddle's vibrations were calculated. The search allows one vacancy, within 5.6 Å of the guest, and at most one host atom on a wrong site, so it leaves out clusters of vacancies. This is diffusion through the perfect lattice, while in a real film grain boundaries are often much faster.", "definitions": "The migration barrier is the highest saddle of the lowest path found on which the guest can travel without end, over the defect's lowest form. The pair has to travel as a whole, so the vacancy must also get round the guest, or leave it and come back. A binding energy is positive where the two attract. The activation energies are the highest saddle over the lone guest on its site, with and without the cost of making the vacancy, and hold at low temperature while few guests are paired. But where a vacancy costs less than the binding energy, most guests on these sites are paired in equilibrium, so the one with equilibrium vacancies counts from the pair, and equals the migration barrier. Clusters aren't allowed for. A guest that prefers another sort of site has to pay that difference too. A removed host atom joins its own pure element (body-centred cubic Ta; α-rhombohedral B), so energies for different sites aren't for one equilibrium. A relaxation volume is by how much the defect would swell the crystal at a fixed shape (which the bulk modulus also assumes), and directions are on the conventional cell's three axes.", "known_errors": "Against measurements, the main method's activation energies with equilibrium vacancies, taken at a pure element's chemical potential or midway between the two and not at these records' narrower limits, were 51% off on average (2.25 eV, and at worst 101% too high, for Mo in MoSi₂) for 10 cases in TiC, ZrC, NbC, NiAl, MoSi₂, TiSi₂, CoSi₂ and TiN, and 9 were too high. That misses our mark for the values. The other functionals erred alike. The cell's size and the search's limits explain a part. The rest, which wasn't tested, is probably that real samples are off stoichiometry, and diffuse by clusters of defects or along boundaries. So diffusion in a real film may be many decades faster. The barrier wasn't checked apart from the other terms. In tests, a final mesh 1.6 times as dense moved 9 barriers by 0.01 eV on average (0.4% of their size, and 0.03 eV at most), and 21 vacancies' formation energies by 0.03 eV on average (1.4% of their size, and 0.13 eV at most). Cells of twice the size moved 14 barriers by 0.09 eV on average (3.0% of their size, and 0.39 eV at most), and 12 vacancies' formation energies by 0.07 eV on average (2.3% of their size, and 0.29 eV at most). VASP in our DFT code's place moved 7 barriers by 0.01 eV on average (0.3% of their size, and 0.02 eV at most), and 4 vacancies' formation energies by 0.01 eV on average (0.3% of their size, and 0.02 eV at most). The search can miss a lower path or form. Of 53 routes that a test searched again, twice as hard and with other potentials, 4 ended with a saddle or a resting form over 0.1 eV lower, and 2 with one that much higher, by up to 23% of the barrier. Binding energies are less sure in proportion. The denser mesh moved 7 of them by 0.03 eV on average (9% of their size, and 0.06 eV at most), and the larger cells moved 10 by 0.04 eV (10%, and 0.14 eV at most).", "host": {"name": "TaB₂", "structure": "AlB₂ type", "space_group": "P6/mmm (191)", "r²SCAN lattice constants, Å": [3.09, 3.09, 3.304], "r²SCAN bulk modulus, GPa": 315, "supercell": "192 sites, at least 12.36 Å from their images", "formation energy, eV per atom": {"r²SCAN": -0.68, "PBEsol": -0.71, "RPBE": -0.63, "optB86b-vdW": -0.66}, "r²SCAN mean Bader charges, e": {"Ta": 1.53, "B": -0.76}}, "values": {"migration barrier, eV": {"r²SCAN": 6.42, "PBEsol": 6.69, "RPBE": 6.18, "optB86b-vdW": 6.34}, "vacancy's formation energy, eV": {"against pure Ta": {"r²SCAN": 0.17, "PBEsol": 0.76, "RPBE": 0.18, "optB86b-vdW": 0.42}}, "binding energy of the lowest pair, eV": {"r²SCAN": 0.0, "PBEsol": -0.02, "RPBE": -0.01, "optB86b-vdW": -0.01}, "activation energy at a fixed concentration of vacancies, eV": {"r²SCAN": 6.42, "PBEsol": 6.71, "RPBE": 6.19, "optB86b-vdW": 6.35}, "r²SCAN binding energy of a pair 5.35 Å apart, eV": 0.0, "the path's highest hop that moves the guest": {"in which": "the guest moves 2.95 Å", "its top over the lowest pair, eV": {"r²SCAN": 3.65, "PBEsol": 3.77, "RPBE": 3.45, "optB86b-vdW": 3.61}}, "directions": "That barrier is for travel within the (0 0 1) plane or any equivalent. A vacancy that goes further than 5.6 Å from the guest wasn't tried, and might open more directions at that barrier.", "migration barrier in all three dimensions (an upper bound), eV": {"r²SCAN": 9.07, "PBEsol": 8.92, "RPBE": 8.46, "optB86b-vdW": 8.86}, "agreement": "r²SCAN, PBEsol, RPBE and optB86b-vdW put the migration barrier from 6.18 to 6.69 eV, a spread of 8% of r²SCAN's value."}, "rates": {"about": "Each is log₁₀ of a rate in s⁻¹, as ν exp(−E/kT) with that functional's energy. ν is 4.2 THz, the frequency in a sine-shaped well of the limiting hop's r²SCAN height, length and mass. That leaves out the entropy and the number of equivalent hops, which can add two or more decades, and an error of 0.1 eV is 0.75 decades at 400 °C.", "one pair's passages over the highest saddle": {"100 °C": {"r²SCAN": -74.1, "PBEsol": -77.7, "RPBE": -70.9, "optB86b-vdW": -72.9}, "400 °C": {"r²SCAN": -35.4, "PBEsol": -37.5, "RPBE": -33.7, "optB86b-vdW": -34.8}, "800 °C": {"r²SCAN": -17.5, "PBEsol": -18.8, "RPBE": -16.4, "optB86b-vdW": -17.1}}}, "the lowest form, in r²SCAN": {"form": "The guest is on a site of Ta, 0.0 Å from its centre. Empty site: Ta (5.4 Å from the guest).", "guest's nearest atoms' distances, Å": {"B": [2.48, 2.48, 2.48, 2.48, 2.48, 2.48, 2.48, 2.48, 2.48, 2.48, 2.49, 2.49], "Ta": [3.11, 3.11, 3.11, 3.11, 3.11, 3.11]}, "guest's Bader charge, e": 0.46, "guest's Bader volume, Å³": 10.7, "guest's moment, μB": 0.0, "relaxation volume, Å³": 2.2, "atoms around the guest (x y z from it, Å)": "B 1.56 0.91 -1.70; B -1.56 0.91 1.70; B 1.56 0.91 1.70; B 1.56 -0.90 1.71; B -1.56 -0.90 -1.70; B 1.56 -0.90 -1.71; B -1.57 0.91 -1.70; B -1.56 -0.90 1.70; B 0.00 1.81 1.70; B 0.00 1.81 -1.70; B 0.00 -1.82 -1.70; B 0.00 -1.82 1.70; Ta -3.11 0.00 0.00; Ta 3.11 0.00 0.00; Ta 1.54 -2.70 0.00; Ta -1.54 -2.70 0.00; Ta 1.56 2.70 0.00; Ta -1.56 2.70 0.00; Ta 0.00 -0.01 3.34; Ta 0.00 -0.01 -3.34"}, "the highest saddle, in r²SCAN": {"on a hop in which": "an atom of Ta moves 3.04 Å", "that atom's nearest atoms' distances, Å": {"B": [2.11, 2.11, 2.19, 2.19, 2.62, 2.63, 2.73, 2.74], "Ta": [2.62]}, "guest's nearest atoms' distances, Å": {"B": [2.47, 2.47, 2.47, 2.47, 2.49, 2.49, 2.49, 2.49, 2.52, 2.52, 2.53, 2.53], "Ta": [3.06, 3.08, 3.16, 3.17]}, "guest's Bader charge, e": 0.49, "guest's Bader volume, Å³": 11.0, "guest's moment, μB": 0.0, "relaxation volume, Å³": 11.0, "atoms around the guest (x y z from it, Å)": "B 1.55 -0.88 -1.71; B 1.55 -0.89 1.71; B -0.05 -1.75 -1.74; B -0.05 -1.75 1.74; B 1.51 0.97 -1.72; B 1.52 0.97 1.72; B -1.61 -0.84 1.70; B -1.61 -0.84 -1.70; B -0.06 1.87 1.69; B -0.06 1.87 -1.69; B -1.61 0.97 1.69; B -1.61 0.97 -1.69; Ta 3.05 0.26 0.00; Ta -1.62 -2.62 0.00; Ta -3.16 0.08 0.00; Ta 1.48 2.80 0.00; Ta -1.61 2.78 0.00; Ta -0.07 0.08 3.36; Ta -0.07 0.08 -3.36"}, "path": {"about": "Energies here are r²SCAN's with the quicker settings, over form A, which is the lowest with the final ones. These hops can be repeated without end, and each round advances the guest by 1.55 Å along [1 0 0] on average.", "forms": {"A": {"energy, eV": 0.0, "form": "The guest is on a site of Ta, 0.0 Å from its centre. Empty site: Ta (5.4 Å from the guest)."}, "B": {"energy, eV": 0.64, "form": "The guest is on a site of Ta, 0.07 Å from its centre. Empty site: Ta (3.0 Å from the guest)."}}, "hops": [{"from": "A", "to": "B", "in which": "an atom of Ta moves 3.04 Å", "top, eV": 6.24}, {"from": "B", "to": "B", "in which": "the guest moves 2.95 Å", "top, eV": 3.61}, {"from": "B", "to": "A", "in which": "an atom of Ta moves 3.04 Å", "top, eV": 6.24}]}, "notes_on_the_results": {"doubts": ["In r²SCAN this ideal crystal would gain by forming vacancies at any chemical potentials, so a real one probably differs from it, and nothing is given for an equilibrium."]}, "run_times": ["r²SCAN relaxation of the perfect supercell, in our DFT code (192 atoms): 106 s on 16 vCPUs (AMD EPYC).", "r²SCAN single points at the full cutoff, on the fine mesh with a search for lower electronic states, and on the coarse mesh, in our DFT code, 2 runs (191 to 192 atoms): 726 to 793 s each on 16 vCPUs (AMD EPYC).", "single points in PBEsol, RPBE, optB86b-vdW, in our DFT code, 2 runs (191 to 192 atoms): 202 to 213 s each on 8 vCPUs (AMD EPYC).", "relaxations of a reference crystal or molecule in each functional, in our DFT code, 8 runs (1 to 36 atoms): 5 to 49 s each on 8 vCPUs (AMD EPYC).", "a search for forms and paths with the learned potential PET-OMat-S 1.0, which only proposes structures (191 atoms): 2,166 s on 8 vCPUs (AMD EPYC).", "a stretch of the search for the lowest path, which is many r²SCAN relaxations and elastic bands, in our DFT code, 2 runs (191 atoms): 282 to 515 s each on one H100.", "a search for forms and paths with the learned potential PET-MAD-S 1.6, which only proposes structures (191 atoms): 2,942 s on 8 vCPUs (AMD EPYC).", "r²SCAN single points at the full cutoff, on the fine mesh with a search for lower electronic states, and on the coarse mesh, in our DFT code, 6 runs (191 to 192 atoms): 34 to 54 s each on one H100.", "single points in PBEsol, RPBE, optB86b-vdW, in our DFT code, 2 runs (191 to 192 atoms): 14 to 77 s each on one H100.", "a search for single sites' forms with the learned potential PET-OMat-S 1.0, which only proposes structures, 2 runs (191 to 192 atoms): 118 to 785 s each on 4 vCPUs (AMD EPYC).", "r²SCAN relaxations of one site, in our DFT code, 2 runs (191 to 192 atoms): 107 to 121 s each on 8 vCPUs (AMD EPYC, AMD EPYC 9755)."]}